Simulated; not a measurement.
{"film": "amorphous In–Ga oxide (In:Ga = 1:1)", "defect": "one added F", "series": "Added F atoms in amorphous In–Ga oxide (In:Ga = 1:1), from site to site", "method": "Plane-wave PAW DFT in our DFT code, at the one k-point (¼, ¼, ¼) and at the film's own fixed lattice. r²SCAN found the structures, with the middle of a smooth cutoff at 330 eV in the searches and then at 540 eV. HSE06, DD-PBE0 and HISS are single points at those structures, at 510 eV. DD-PBE0 has 1/ε∞ = 0.275 of exact exchange, by the film's calculated ε∞, and HISS is a double range-separated hybrid. An even number of electrons was relaxed without spin, and then tested for a lower magnetic state in r²SCAN, but not in the hybrids. \"HSE06, relaxed\" is no single point, but has each structure converged again in HSE06. At each charge DFT relaxed starting structures about the site. Where a first round of those gave a form of the wanted sort, with an even number of electrons, a learned potential proposed more. The lowest form of that sort was taken, which needn't be the lowest in the cell. Where hops were searched, it then settled, step by step, into any lower minimum that it reaches with its charge kept, either over less than 0.2 eV or, if that minimum is no hop away, by a way no higher than its lowest hop. The film wasn't annealed about it. Only the ion F⁻ was searched, between the film's atoms or in the place of an O that it pushes out. The first starts lay within about 3.5 Å of the chosen O, and were followed wherever they relaxed to. A formation energy has the Fermi level at the same method's conduction edge, counts F from ½F₂ at rest, and has Kumagai and Oba's correction for a charge's images. The edges are from a 2×2×2 mesh through Γ. Electrons that spread over more than a quarter of the atoms are the band's, and give no value. Atoms' charges and spins, lengths and harmonic wavenumbers are r²SCAN's, the last with all but the defect's own atoms held. A free energy adds the ideal gases, those atoms' modes and an O₂'s spin states, less the chosen O's three modes for each O of the film that those atoms include or replace, and no other change in the film's vibrations or edges. To see whether the glass itself had relaxed, each of r²SCAN's forms was undone and relaxed, which can miss a gain. A form one hop away wasn't, and may include one. It's the end of a hop that was recorded, and others may end lower. In, Ga and Zn count as bonded to O, F or N within 2.65, 2.35 and 2.5 Å, and to Cl within 0.35 more. Two anions are bonded within 2.1 Å, or 2.3 with Cl. A metal's count of O leaves out an added O₂. Its bond to O is broken or made if it passes that length by 0.15 Å on both sides. Coordinates are in Å from the middle of the defect's anions, or from the O that has most of a lone hole, as are a form's distances to the chosen site and to other forms. The film's change leaves out any atom that is added or taken out, with its bonds.", "film's_making": "The film is modelled by 8 cubic, periodic and stoichiometric cells of 180 atoms, with no surface and no hydrogen of their own. A learned potential cooled each from a melt, at 10 K/ps from 1,900 to 700 K, at no pressure. r²SCAN relaxed the cells to zero pressure, though a cube keeps a shear stress of about 1 GPa, and aged them: it put a vacancy (neutral, and +2) or a proton at each O, or a hydride beside each metal atom, relaxed, undid that and relaxed again, and kept any form that was over 0.04 eV lower with no O–O or metal–metal bond. A wider search can still find lower ones. A sputtered or ALD film isn't made so, and its structure may differ.", "known_errors": "At 30 sites of ten such defects in three compositions, r²SCAN's search was repeated with up to twice the starts and other random shakes. Of their 55 forms, 51 kept their energy within 0.05 eV. The other four differed by 0.3 to 0.5 eV (20 to 35% of r²SCAN's mean gap), two each way, so a search can miss a lower form. In cells four times as large, relaxed again in r²SCAN at the lower cutoff and with no new search, 55 formation energies moved by 0.13 eV, and 39 levels by 0.12 (root mean squares; both about 9% of that gap). Those of charged added O, of two holes and of two trapped electrons moved by up to 0.5. At the same structures, 16 r²SCAN levels differed in VASP by 0.04 eV, and 47 formation energies by 0.08 (root mean squares; 3 and 6% of that gap).", "lab_check": "No energy or level of this defect in an amorphous film was compared with a measurement, so those and their trends with composition are unchecked. In crystals, the enthalpies of making ZnF₂ and GaF₃ from their metals' oxides and F₂, with O₂ given off, were compared with measured ones, at 298 K and with r²SCAN's harmonic modes. HSE06's were 2.5% off (0.05 eV for each F; a root mean square), within our bar of 0.2 eV, r²SCAN's and DD-PBE0's 3%, and HISS's 6%. HSE06's gap of amorphous InGaZnO₄ is 21% under measured ones, and DD-PBE0's and HISS's are 8 to 9% over.", "cell": {"atoms": "In36 Ga36 O108", "side_Å": 13.16, "film's_density_g/cm³": 6.02}, "site": "cell 8, site 73, an O that was chosen at random, apart from its cell's others", "cell's_gap_eV": {"r²SCAN": 1.48, "HSE06": 2.55, "DD-PBE0": 3.5, "HISS": 3.57, "HSE06, relaxed": 2.63}, "calculated_static_permittivity_in_the_correction": 12.9, "charges": [{"charge": "−1", "starting_structures": "45", "it_is": "a fluoride ion", "its_anions": [{"atom": "F", "its_metals_(and_how_many_O_each_has)": "Ga at 1.99 Å (4 O), Ga at 2.07 Å (4 O)", "Bader_charge_e": -0.81}], "from_the_chosen_site_Å": 2.75, "film's_change": {"furthest_move": "O by 0.37 Å"}, "atoms_within_3.5_Å_xyz": "F 0.00 0.00 0.00; Ga 1.93 -0.21 0.43; Ga 0.28 1.03 -1.77; O 1.99 1.07 -0.97; O -1.49 1.67 -1.32; O 1.50 0.43 2.13; O -0.53 -0.48 -2.57; O 1.95 -2.01 0.23; In -2.38 1.38 0.60; O -1.11 -2.05 1.62; O -1.32 1.30 2.38; In 0.12 -3.08 0.26; O -3.07 -0.35 -0.42; In 0.51 2.33 2.12; Ga -2.32 0.00 -2.24", "its_own_atoms'_wavenumbers_cm⁻¹": [374, 335, 178], "formation_energy_eV": {"r²SCAN": -3.25, "HSE06": -3.16, "DD-PBE0": -3.59, "HISS": -3.74, "HSE06, relaxed": -3.2}, "of_which_the_images'_correction_in_r²SCAN_eV": 0.09, "to_add_for_a_free_energy_eV": {"against": "1 bar of F₂", "100 °C": 0.33, "250 °C": 0.45}}], "note_on_the_runs": "A run of rough relaxations has up to four, with the time of all and the steps of the longest.", "run_times": ["rough r²SCAN relaxations of a search, in our DFT code, 13 runs (180 to 181 atoms): 104 to 1,714 s each on 4 vCPUs (AMD EPYC, Intel Xeon).", "relaxations with a learned potential, and not DFT (181 atoms): 6 s on one shared H100.", "r²SCAN relaxation and single point, in our DFT code (181 atoms): 440 s on 8 vCPUs (Intel Xeon).", "single points in HSE06, DD-PBE0, HISS, with the search for lower states, in our DFT code (181 atoms): 72 s on one H100.", "HSE06 relaxation and single point, in our DFT code (181 atoms): 28 s on one H100.", "r²SCAN force constants by finite differences, in our DFT code, 2 runs (180 to 181 atoms): 291 to 312 s each on 8 vCPUs (AMD EPYC).", "the molecule F₂ in each method, with its modes, in our DFT code (2 atoms): 213 s on 8 vCPUs (Intel Xeon).", "rough r²SCAN relaxations of a search, in our DFT code (180 atoms): 45 s on 8 vCPUs (AMD EPYC).", "r²SCAN relaxation and single point, in our DFT code (180 atoms): 12 s on one H200.", "single points in HSE06, DD-PBE0, HISS, with the search for lower states, in our DFT code (180 atoms): 46 s on one H200.", "HSE06 relaxation and single point, in our DFT code (180 atoms): 25 s on one H200.", "single points in r²SCAN, HSE06, DD-PBE0, HISS, with the search for lower states, in our DFT code (180 atoms): 130 s on one H200.", "single points in HSE06, with the search for lower states, in our DFT code (180 atoms): 44 s on one H200."]}